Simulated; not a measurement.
{"formula": "Sc2MgRh2", "space_group": "Immm", "property": "electric field gradients and quadrupole couplings", "method": {"name": "r²SCAN", "program": "dft", "known_error": "In our tests on 74 crystals, 83 quadrupole couplings of various elements lay typically 10% from the measured ones, and within 25% four times in five, though small ones can be far off."}, "notes": ["The gradients are for atoms at rest. Vzz is the tensor's principal value of largest size. A coupling is the size of eQVzz/h, for the isotope's tabulated quadrupole moment Q (Stone, IAEA, INDC(NDS)-0833, 2021)."], "caution": "Some of these results are doubtful; see the notes after them.", "structure": {"cell": {"a": 4.19, "b": 5.748, "c": 7.512}, "sites": [["Sc", "4i", 0, 0, 0.297], ["Mg", "2b", 0, 0.5, 0.5], ["Rh", "4g", 0, 0.2707, 0]], "relaxed_in": "r²SCAN", "starting_structure": "a calculated one from the Alexandria database"}, "values": {"sites": {"Sc": {"Vzz_1e21_V_per_m2": -1.97, "asymmetry": 0.41, "Vzz_axis": "along c", "isotope": "45Sc", "quadrupole_coupling_size_MHz": 10.5, "highest_NQR_line_MHz": 2.2}, "Mg": {"Vzz_1e21_V_per_m2": 2.93, "asymmetry": 0.52, "isotope": "25Mg", "quadrupole_coupling_size_MHz": 14.1, "highest_NQR_line_MHz": 4.03}, "Rh": {"Vzz_1e21_V_per_m2": -12.5, "asymmetry": 0.61}}}, "ground_state": {"method": "r²SCAN", "program": "dft", "energy_above_hull_meV_per_atom": 119, "magnetic_order": "none"}, "notes_on_the_results": {"notes": ["At Mg and Rh, a coarser mesh of k-points may change the gradient by up to a quarter, or by 0.04 × 10²¹ V/m² where it is small."]}, "run_times": {"this_property": ["r²SCAN single point with electric field gradients (5 atoms, 4,800 k-points): 11 s on 16 vCPUs (AMD EPYC).", "r²SCAN single point with electric field gradients (5 atoms, 2,025 k-points): 40 s on 4 vCPUs (Intel Xeon).", "Together these used 5.6 vCPU-minutes."]}}